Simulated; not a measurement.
{"formula": "LuRu4B4", "space_group": "I4_1/acd", "property": "orbital make-up of the electronic states", "method": {"name": "r²SCAN, with Löwdin's projections of the states", "program": "our DFT code", "known_error": "In our tests on 61 crystals, our DFT code and VASP agreed within 0.05 eV on a centre and 1 point on a share nine times in ten, but another choice of orbitals often changes a share by 10 to 60% of itself, and typically moves a centre by 0.1 eV, or by 0.3 for an early metal's d and 0.7 for a metal's p."}, "notes": ["Our DFT code projects the states on free atoms' orbitals, made orthogonal by Löwdin's method, and our own script averages over energy, so counts and shares are approximate.", "A shell's centre is the mean energy of the middle 80% of its filled states, over all its element's atoms, and its marks are the means around their 10% and 90% points. Its count includes its share of the bonds, so a formally empty shell has one too.", "Energies are from the Fermi level, and states are counted down to −12 eV, or −17 for Lu 5d and B 2p. A shell may have gaps between its marks, so its centre is a mean and needn't be a level. Weight in a distant band can pull a mark far out, and the centre too.", "Densities of states are of both spins, and are converged to about 5%, except beside narrow peaks and in dips. Those at the Fermi level are averaged over about 0.1 eV, so beside a steep edge they take in its tail.", "The rest of the states lies in shells that aren't named, such as most elements' outer s, or in no orbital, as between the atoms. Most metals' empty p shells aren't projected on, so their neighbours' counts and shares take in part of that weight.", "The d shell of Lu is wide enough to take in part of the neighbours' states, so its weight in the filled states and at the Fermi level can be too high.", "r²SCAN puts Lu's filled 4f levels too high, so their centre is too shallow.", "These states are calculated without spin–orbit coupling, which would split Lu 4f."], "caution": "The crystal's structure or ground state is in some doubt; see the notes after the results.", "structure": {"origin_choice": 2, "cell": {"a": 7.409, "c": 14.945}, "sites": [["Lu", "8b", 0, 0.25, 0.125], ["Ru", "32g", 0.115, 0.1, 0.4367], ["B", "32g", 0.1393, 0.0822, 0.2938]], "relaxed_in": "r²SCAN", "starting_structure": "a measured one from the Crystallography Open Database"}, "values": {"filled_shells": {"Lu 5d": {"electrons_per_atom": 2.0, "centre_eV": -3.14, "lower_mark_eV": -8.5, "upper_mark_eV": -0.3}, "Lu 4f": {"electrons_per_atom": 14.0, "centre_eV": -4.42, "lower_mark_eV": -4.5, "upper_mark_eV": -4.3}, "Ru 4d": {"electrons_per_atom": 7.2, "centre_eV": -2.89, "lower_mark_eV": -6.1, "upper_mark_eV": -0.5}, "B 2p": {"electrons_per_atom": 2.4, "centre_eV": -4.36, "lower_mark_eV": -7.5, "upper_mark_eV": -1.5}}, "states_at_the_fermi_level_per_eV_per_atom": 0.78, "mean_states_per_eV_per_atom_in_ranges_from_the_fermi_level": {"−1.5 to 0 eV": 0.77, "−0.3 to 0 eV": 0.92, "0 to 0.3 eV": 0.37, "0 to 1.5 eV": 0.27}, "shares_at_the_fermi_level_percent": {"Ru 4d": 72, "B 2p": 13, "Lu 5d": 9, "the rest": 6}, "states_at_the_fermi_level_per_eV_per_atom_of_its_element": {"Lu 5d": 0.6, "Lu 4f": 0.012, "Ru 4d": 1.27, "B 2p": 0.22}}, "ground_state": {"method": "r²SCAN", "program": "our DFT code", "energy_above_hull_meV_per_atom": 0, "magnetic_order": "none"}, "notes_on_the_results": {"notes": ["Within 1.5 eV of the Fermi level the density of states, per eV and atom and averaged over about 0.1 eV, is highest (0.92) at −0.15 eV. It stays above half of that from −2.53 to +0.13 eV, which reaches beyond those 1.5 eV. Within 1.5 eV of the Fermi level it is lowest (0.018) at +0.45 eV.", "The remaining notes are on the crystal's structure and ground state.", "Learned potentials relaxed some other structures of this formula and put them higher, and DFT didn't calculate them, so one may still be lower."]}, "run_times": {"this_property": ["Our DFT code, r²SCAN single point with density of states (36 atoms, 6×6×6 k-mesh, 10×10×10 k-mesh for the density of states): 87 s on 16 vCPUs (AMD EPYC)."]}}